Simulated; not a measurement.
{"formula": "LaGeSi", "space_group": "Immm", "property": "relaxed structure and formation energy", "method": {"name": "r²SCAN", "program": "dft", "known_error": "On alloys and other crystals with few anions or none in our tests, it missed measured formation enthalpies by 0.05 eV per atom and volumes by 1.5% on average. Its competing phases and elements may have used any of our builds. Put on one zero, their energies agreed within 0.13 meV per atom in nine of ten, but about one magnetic run in fifty ended in another state."}, "notes": ["A learned potential took the relaxation's first steps, and DFT finished it. No distortion of lower symmetry was looked for, except any that an order of spins or orbitals brings, so the crystal may be unstable against one.", "The hull is built from a list of measured and predicted phases of these elements, in the same method. Most of those were relaxed by a learned potential and then loosely by DFT, which in a few left the potential's cell as it was.", "The states at the Fermi level are averaged over about 0.1 eV.", "The formation energy is relative to double hcp La, diamond Ge and diamond Si."], "values": {"formation_energy_eV_per_atom": -0.685, "energy_above_hull_meV_per_atom": 53, "cohesive_energy_eV_per_atom": 4.84, "band_gap_eV": 0.0, "states_at_fermi_level_per_eV_per_atom": 0.47, "unenhanced_sommerfeld_coefficient_mJ_per_K2_per_mol_of_atoms": 1.1, "density_g_per_cm3": 5.74, "volume_Å3_per_atom": 23.12, "magnetic_order": "none", "dimensions_of_bonding": 3, "is_polar": false, "nearest_neighbours_Å": {"Si–Si": 2.36, "Ge–Si": 2.43, "La–Si": 3.19}, "neighbours": {"La": "6 Si (4 at 3.19 and 2 at 3.53 Å), 6 Ge (4 at 3.28 and 2 at 3.35 Å) and 2 La at 4.02 Å", "Ge": "2 Si at 2.43 Å (112° apart), 1 Ge at 2.82 Å and 6 La (4 at 3.28 and 2 at 3.35 Å)", "Si": "1 Si at 2.36 Å, 2 Ge at 2.43 Å and 6 La (4 at 3.19 and 2 at 3.53 Å)"}, "lowest_mixture_of_other_formulas": [{"formula": "La3Ge5", "space_group": "Fdd2", "share_of_atoms": 0.533, "formation_energy_eV_per_atom": -0.855, "structure_is_from": "the Materials Project"}, {"formula": "LaSi2", "space_group": "I4_1/amd", "share_of_atoms": 0.4, "formation_energy_eV_per_atom": -0.705, "structure_is_from": "the Materials Project"}, {"formula": "Si", "share_of_atoms": 0.067}], "energy_above_that_mixture_meV_per_atom": 53}, "structure": {"cell": {"a": 4.019, "b": 7.911, "c": 8.726}, "sites": [["La", "4i", 0, 0, 0.2503], ["Ge", "4g", 0, 0.3216, 0], ["Si", "4h", 0, 0.3507, 0.5]], "relaxed_in": "r²SCAN", "before_relaxation": {"source": "a calculated one from the Alexandria database", "space_group": "Immm", "cell": {"a": 4.126, "b": 7.797, "c": 8.613}, "sites": [["La", "4i", 0, 0, 0.2489], ["Ge", "4g", 0, 0.3232, 0], ["Si", "4h", 0, 0.3482, 0.5]]}}, "notes_on_the_results": {"notes": ["Another structure of this formula, one from OQMD in space group Imma, lies 36 meV per atom below the crystal. That structure has a formation energy of −0.721 eV per atom and 22.9 Å³ per atom, and is listed with 6 atoms in its primitive cell. On its own mesh of k-points, that structure's gap is zero in r²SCAN.", "No lower state came from starting with parallel or opposed spins."]}, "run_times": {"relaxation_and_ground_state": ["The learned potential PET-MAD, first guess at the structure, which DFT may not use (6 atoms): 12 s on 4 vCPUs (AMD EPYC).", "r²SCAN single point, 9 runs: from 8 s (6 atoms, 288 k-points, light settings) to 30 s (12 atoms, 144 k-points, spin-polarised, light settings) on 4 vCPUs (Intel Xeon), summing to 2.8 min.", "r²SCAN single point, 2 runs (12 atoms, 144 k-points, spin-polarised, light settings): 11 to 12 s each on 16 vCPUs (Intel Xeon).", "r²SCAN relaxation (6 atoms, 288 k-points, 9 steps): 30 s on 4 vCPUs (Intel Xeon).", "r²SCAN relaxation, 2 runs (6 atoms): 7 s (320 k-points, 4 steps) and 14 s (720 k-points, 6 steps) on 16 vCPUs (Intel Xeon).", "r²SCAN single point with band energies (6 atoms, 375 k-points, bands at 282 k-points): 10 s on 16 vCPUs (Intel Xeon).", "Together these used 28 vCPU-minutes."]}}